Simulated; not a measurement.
{"formula": "K2Zr(BO3)2", "space_group": "R-3m", "property": "electric field gradients and quadrupole couplings", "method": {"name": "r²SCAN", "program": "dft", "known_error": "In our tests on 74 crystals, 83 quadrupole couplings of various elements lay typically 10% from the measured ones, and within 25% four times in five, though small ones can be far off."}, "notes": ["The gradients are for atoms at rest. Vzz is the tensor's principal value of largest size. A coupling is the size of eQVzz/h, for the isotope's tabulated quadrupole moment Q (Stone, IAEA, INDC(NDS)-0833, 2021).", "The remaining notes are on the crystal's structure and ground state.", "The gap in r²SCAN is typically 20 to 30% too narrow, by our tests."], "caution": "Some of these results are doubtful; see the notes after them.", "structure": {"cell": {"a": 5.297, "c": 17.456}, "sites": [["K", "6c", 0, 0, 0.21], ["Zr", "3a", 0, 0, 0], ["B", "6c", 0, 0, 0.404], ["O", "18h", 0.15, 0.85, 0.5955]], "relaxed_in": "r²SCAN", "starting_structure": "a measured one from the Crystallography Open Database"}, "values": {"sites": {"K": {"Vzz_1e21_V_per_m2": 1.75, "asymmetry": 0.0, "isotope": "39K", "quadrupole_coupling_size_MHz": 2.55, "highest_NQR_line_MHz": 1.27}, "Zr": {"Vzz_1e21_V_per_m2": 1.51, "asymmetry": 0.0, "isotope": "91Zr", "quadrupole_coupling_size_MHz": 6.44, "highest_NQR_line_MHz": 1.93}, "B": {"Vzz_1e21_V_per_m2": 2.7, "asymmetry": 0.0, "Vzz_axis": "along c", "isotope": "11B", "quadrupole_coupling_size_MHz": 2.65, "highest_NQR_line_MHz": 1.32}, "O": {"Vzz_1e21_V_per_m2": -6.24, "asymmetry": 0.83, "isotope": "17O", "quadrupole_coupling_size_MHz": 3.86, "highest_NQR_line_MHz": 1.05}}}, "ground_state": {"method": "r²SCAN", "program": "dft", "energy_above_hull_meV_per_atom": 0, "magnetic_order": "none"}, "notes_on_the_results": {"notes": ["By Löwdin's projections, B's p orbital along the axis of Vzz holds 0.54 electrons, and the two across it 0.64 each on average. These counts move charge from anions to cations, so they compare only between sites with like neighbours, and to about 0.03 electron. In our tests an imbalance of under 0.2 electron followed the gradient poorly.", "Where the asymmetry is near 1, Vzz's sign and axis say little."]}, "run_times": {"this_property": ["r²SCAN single point with electric field gradients (11 atoms, 245 k-points): 5 s on 4 vCPUs (AMD EPYC).", "r²SCAN single point (11 atoms, 245 k-points): 5 s on 4 vCPUs (AMD EPYC).", "Together these used 40 vCPU-seconds."]}}